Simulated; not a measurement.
{"formula": "Ag2NiCrF7", "space_group": "Imma", "property": "band gap", "method": {"name": "HSE06, without phonons or spin–orbit coupling", "program": "dft", "known_error": "In our tests on 44 magnetic insulators of 3d metals, HSE06 missed the measured gap, mostly an edge of absorption, by 0.7 eV on average, and was usually too wide."}, "notes": ["Excitations within a partly filled d shell can absorb light far below this gap.", "The remaining notes are on the crystal's structure and ground state.", "r²SCAN+U can choose the wrong magnetic order, or give one to a crystal that really has none."], "caution": "The crystal's structure or ground state is in some doubt; see the notes after the results.", "structure": {"cell": {"a": 7.351, "b": 10.281, "c": 7.584}, "sites": [["Ag", "4a", 0, 0, 0], ["Ag", "4c", 0.25, 0.25, 0.25], ["Ni", "4b", 0, 0, 0.5], ["Cr", "4d", 0.25, 0.25, 0.75], ["F", "4e", 0, 0.25, 0.8305], ["F", "8h", 0, 0.0961, 0.274], ["F", "16j", 0.2011, 0.1207, 0.5778]], "relaxed_in": "r²SCAN+U (U = 2.4 eV on Ni and 1 eV on Cr)", "starting_structure": "a calculated one from the Materials Project"}, "values": {"band_gap_eV": 3.52, "gap_type": "direct", "valence_top_at": "Γ", "conduction_bottom_at": "Γ", "least_direct_gap_eV": 3.52, "sizes_of_the_largest_moments_within_atomic_spheres_μB": {"Cr": 2.41, "Ni": 1.76}}, "ground_state": {"method": "r²SCAN+U", "program": "dft", "energy_above_hull_meV_per_atom": 9, "band_gap_eV": 1.95, "magnetic_order": "ferrimagnetic", "kind_of_order_is_decided_in_this_method": false}, "notes_on_the_results": {"notes": ["Both edges belong to the majority spin.", "The remaining notes are on the crystal's structure and ground state.", "The magnetic order is undecided, since the lowest states are too close to rank with confidence.", "The gap depends on the order: in r²SCAN+U and on the same k-points, another state, with opposed spins and no net moment, has a gap that is 0.21 eV wider."]}, "run_times": {"this_property": ["HSE06 single point with band energies (22 atoms, 3×3×3 k-mesh, bands at 5 k-points, spin-polarised): 71 s on 16 vCPUs (AMD EPYC)."]}}